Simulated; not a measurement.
{"formula": "SnON", "space_group": "C2/m", "property": "refractive index and optical absorption", "method": {"name": "r²SCAN+rVV10 by independent particles, moved to HSE06's gap, without excitons, local fields, phonons or spin–orbit coupling", "program": "dft", "known_error": "In our tests on 54 crystals with direct gaps over 1.2 eV, it missed the refractive index measured below the gap by 3% on average, while Abbe numbers were about a quarter too high, and absorption near the edge was often only half the measured."}, "notes": ["Local fields would lower the index and the absorption most for light polarised perpendicular to its layers. In our tests on four layered semiconductors, that index less the one within the layers was 0.2 to 0.6 too high, so a large birefringence may be half the real one, and a small one many times too small or of the wrong sign.", "The onsets share the error of HSE06's gap. In our tests on 150 semiconductors to which it gave 1 to 4 eV, HSE06 missed the measured gap by 0.3 eV on average, and was up to about 1 eV too narrow in ionic ones.", "Coordinates of k are in the reciprocal axes of the conventional cell.", "The remaining notes are on the crystal's structure and ground state.", "The gap in r²SCAN+rVV10 is typically 20 to 30% too narrow, by our tests."], "caution": "The crystal's structure or ground state is in some doubt; see the notes after the results.", "structure": {"cell": {"a": 5.148, "b": 4.528, "c": 9.76, "beta": 100.51}, "sites": [["Sn", "4i", 0.3683, 0, 0.1439], ["O", "4i", 0.2516, 0, 0.923], ["N", "4i", 0.0489, 0, 0.5548]], "relaxed_in": "r²SCAN+rVV10", "starting_structure": "a calculated one from the Alexandria database"}, "values": {"refractive_index_at_long_wavelengths": 2.14, "electronic_permittivity": 4.57, "refractive_index_at_589_nm": 2.28, "refractive_index_at_589_nm_by_polarisation": {"along c": 2.14, "perpendicular to the bc plane": 2.32, "along b": 2.38}, "birefringence_at_long_wavelengths": 0.17, "birefringence_at_589_nm": 0.241, "abbe_number": 9.2, "onset_of_direct_absorption_at_1_per_μm_eV": 3.37, "onset_above_band_gap_eV": 0.39, "onset_of_direct_absorption_at_10_per_μm_eV": 3.4, "direct_absorption_at_589_nm_per_μm": 0, "efficiency_of_an_ideal_solar_cell_0.5_μm_thick_by_direct_absorption_percent": 1.6}, "ground_state": {"method": "r²SCAN+rVV10", "program": "dft", "energy_above_hull_meV_per_atom": 148, "magnetic_order": "none"}, "notes_on_the_results": {"notes": ["Every transition is moved up by 0.61 eV, which makes the least direct gap 3.37 eV, as in HSE06. The band gap in HSE06 is 2.99 eV, and without phonons nothing is absorbed between the two.", "The transition across r²SCAN+rVV10's least direct gap, at a point near k = (0.78, 0, −0.4), is weak: its Kane energy 2|p|²/m is 0.96 eV, as a mean over polarisations. No transition at that point up to 3.0 eV higher has a mean Kane energy of 1 eV. But absorption is strong just above that gap, so the transition across the least direct gap doesn't describe the edge.", "The polarisations' onsets lie close together: their spread, from where one reaches 1 per μm to where all do, is 0.03 eV.", "Up to 10 eV, the mean ε₂, smoothed by 0.1 eV, has peaks of 6.6 at 4.1 eV, 3.8 at 5.6 eV and 4.6 at 7.3 eV.", "Sunlight (AM1.5G) offers 1.9 mA/cm² above the band gap of 2.99 eV, of which a film 500 nm thick on a mirror, with no reflection at its front, absorbs 0.7 by direct transitions. With only the radiative loss of a perfect absorber with that gap, a film's efficiency would be 1.6%. With so indirect a gap a real film also absorbs with a phonon's help, as silicon does, and could be far more efficient.", "The remaining notes are on the crystal's structure and ground state.", "The crystal's relaxation moved far from the starting structure."]}, "run_times": {"this_property": ["HSE06 single point with band energies (6 atoms, 98 k-points, bands at 10 k-points): 11 s on 16 vCPUs (AMD EPYC).", "r²SCAN+rVV10 single point with independent-particle optics (6 atoms, 147 k-points, 48 bands, k·p interpolation between the k-points): 35 s on 4 vCPUs (AMD EPYC).", "r²SCAN+rVV10 single point with independent-particle optics (6 atoms, 147 k-points, 1 k-point for the optics, 12 empty bands): 13 s on 4 vCPUs (AMD EPYC).", "Together these used 6.1 vCPU-minutes."]}}